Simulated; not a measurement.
{"formula": "La5Co2Ag2", "space_group": "Cmce", "property": "orbital make-up of the electronic states", "method": {"name": "r²SCAN, with Löwdin's projections of the states", "program": "our DFT code", "known_error": "In our tests on 61 crystals, our DFT code and VASP agreed within 0.05 eV on a centre and 1 point on a share nine times in ten, but another choice of orbitals often changes a share by 10 to 60% of itself, and typically moves a centre by 0.1 eV, or by 0.3 for an early metal's d and 0.7 for a metal's p."}, "notes": ["Our DFT code projects the states on free atoms' orbitals, made orthogonal by Löwdin's method, and our own script averages over energy, so counts and shares are approximate.", "A shell's centre is the mean energy of the middle 80% of its filled states, over all its element's atoms, and its marks are the means around their 10% and 90% points. Its count includes its share of the bonds, so a formally empty shell has one too.", "Energies are from the Fermi level, and states are counted down to −12 eV, or −17 for La 5d. A shell may have gaps between its marks, so its centre is a mean and needn't be a level. Weight in a distant band can pull a mark far out, and the centre too.", "Densities of states are of both spins, and are converged to about 5%, except beside narrow peaks and in dips. Those at the Fermi level are averaged over about 0.1 eV, so beside a steep edge they take in its tail.", "The rest of the states lies in shells that aren't named, such as most elements' outer s, or in no orbital, as between the atoms. Most metals' empty p shells aren't projected on, so their neighbours' counts and shares take in part of that weight.", "The d shell of La is wide enough to take in part of the neighbours' states, so its weight in the filled states and at the Fermi level can be too high.", "The f shell of La is empty in the free atom, so its count is mixed in from other states, and its weight in the filled states and at the Fermi level depends much on the projection.", "The remaining notes are on the crystal's structure and ground state.", "r²SCAN puts the magnetic metals Cr, Fe and Co too low in energy beside many of their compounds, so one that has been made can seem unstable, most of all where that element is among its competing phases.", "r²SCAN can give a metal moments that are too large, or that the real one lacks, and can choose the wrong order."], "values": {"filled_shells": {"La 5d": {"electrons_per_atom": 2.3, "centre_eV": -1.64, "lower_mark_eV": -3.7, "upper_mark_eV": -0.3}, "La 4f": {"electrons_per_atom": 0.2, "centre_eV": -1.21, "lower_mark_eV": -3.2, "upper_mark_eV": -0.2}, "Co 3d": {"electrons_per_atom": 7.9, "centre_eV": -1.53, "lower_mark_eV": -2.2, "upper_mark_eV": -0.7}, "Ag 4d": {"electrons_per_atom": 9.7, "centre_eV": -5.13, "lower_mark_eV": -5.3, "upper_mark_eV": -4.9}}, "states_at_the_fermi_level_per_eV_per_atom": 0.8, "mean_states_per_eV_per_atom_in_ranges_from_the_fermi_level": {"−1.5 to 0 eV": 1.22, "−0.3 to 0 eV": 0.79, "0 to 0.3 eV": 0.85, "0 to 1.5 eV": 1.22}, "shares_at_the_fermi_level_percent": {"La 5d": 61, "Co 3d": 13, "La 4f": 7, "Ag 4d": 1, "the rest": 18}, "states_at_the_fermi_level_per_eV_per_atom_of_its_element": {"La 5d": 0.89, "La 4f": 0.099, "Co 3d": 0.45, "Ag 4d": 0.037}}, "structure": {"cell": {"a": 16.334, "b": 7.628, "c": 7.678}, "sites": [["La", "4a", 0, 0, 0], ["La", "16g", 0.1207, 0.169, 0.3305], ["Co", "8f", 0, 0.1371, 0.6327], ["Ag", "8d", 0.2161, 0, 0]], "relaxed_in": "r²SCAN", "starting_structure": "a calculated one from the Alexandria database"}, "ground_state": {"method": "r²SCAN", "program": "our DFT code", "energy_above_hull_meV_per_atom": 115, "magnetic_order": "antiferromagnetic"}, "notes_on_the_results": {"notes": ["Within 1.5 eV of the Fermi level the density of states, per eV and atom and averaged over about 0.1 eV, is highest (1.98) at −1.45 eV. It stays above half of that from −1.73 to −0.53 eV, which reaches beyond those 1.5 eV. Within 1.5 eV of the Fermi level it is lowest (0.78) at −0.15 eV."]}, "run_times": {"this_property": ["Our DFT code, r²SCAN single point with density of states, 2 runs (18 atoms, 5×5×5 k-mesh, 900-point k-mesh for the density of states, spin-polarised): 7.9 to 16 min each on 16 vCPUs (Intel Xeon)."]}}